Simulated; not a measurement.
{"formula": "SrAu3Ga2", "space_group": "C2/m", "property": "Bader charges", "method": {"name": "r²SCAN, with Bader's analysis of the density", "program": "our DFT code", "known_error": "In our tests on over 100 crystals, our DFT code's and VASP's mean charges of an element differed by 0.01 e in the median, and by about 0.3 e at most, in perchlorates, where our DFT code's match a calculation with all the electrons."}, "notes": ["Sites are numbered by element in the order of the structure's list, and are given only where an element's atoms differ by 0.05 e or more.", "A Bader charge is not an oxidation state: in a salt it's usually smaller, and in an alloy it also counts how the atoms share the space.", "Our own script averages the atoms' charges, and gives any maximum of the density on a bond between two like atoms of a non-metal or metalloid to those atoms.", "Electrons between the atoms, as in an electride, count as an atom's unless the density has a maximum there.", "The values leave out spin–orbit coupling."], "caution": "The crystal's structure or ground state is in some doubt; see the notes after the results.", "values": {"mean_charges_e": {"Sr": 1.45, "Au": -0.76, "Ga": 0.41}, "charges_of_unlike_sites_e": {"Au1": -0.78, "Au2": -0.73, "Au3": -0.7, "Au4": -0.91, "Au5": -0.68, "Ga1": 0.42, "Ga2": 0.49, "Ga3": 0.33}, "mean_basin_volumes_Å3": {"Sr": 18.7, "Au": 24.7, "Ga": 15.8}}, "structure": {"cell": {"a": 17.197, "b": 4.348, "c": 10.474, "beta": 107.58}, "sites": [["Sr", "2a", 0, 0, 0], ["Sr", "4i", 0.1519, 0, 0.6963], ["Au", "2d", 0, 0.5, 0.5], ["Au", "4i", 0.0485, 0, 0.3284], ["Au", "4i", 0.2223, 0, 0.3819], ["Au", "4i", 0.3376, 0, 0.0492], ["Au", "4i", 0.3711, 0, 0.8063], ["Ga", "4i", 0.2067, 0, 0.1209], ["Ga", "4i", 0.3614, 0, 0.5516], ["Ga", "4i", 0.4744, 0, 0.2348]], "relaxed_in": "r²SCAN", "starting_structure": "a calculated one from the Alexandria database"}, "ground_state": {"method": "r²SCAN", "program": "our DFT code", "energy_above_hull_meV_per_atom": 27, "magnetic_order": "none"}, "notes_on_the_results": {"notes": ["The remaining notes are on the crystal's structure and ground state.", "Another structure of this formula, one built by analogy with a form of SrAu₃Al₂, in space group Pnma, lies 12 meV per atom below the crystal."]}, "run_times": {"this_property": ["Our DFT code, r²SCAN single point with Bader charges (18 atoms, 288 k-points): 72 s on 16 vCPUs (Intel Xeon)."]}}